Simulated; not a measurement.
{"step": "CH2CHC* → CHCHC* + H*", "face": "Ni(111)", "about": "Part of a network of reactions for the thermal atomic layer deposition of Ni on itself. The slab was cut from the crystal at rev-vdW-DF2's lattice (a = 3.497 Å), and is 6.1 Å thick, with its lowest 50% of atoms held. It's a magnet in rev-vdW-DF2, with up to 0.7 μB on an atom, and the learned potentials that proposed its structures take no spin. In rev-vdW-DF2's tests of this slab with Cl, CO and an adatom, a finer k-mesh than the energies' moved an energy of adsorption by up to 0.01 eV (0.8%), a wider cell (where the site was the same) by 0.007 eV (0.4%), and more held layers by 0.01 eV (0.6%), where the percentages are of those energies' mean size. r²SCAN+rVV10 makes the clean slab a stronger magnet than rev-vdW-DF2 does (0.81 μB an atom against 0.65), and can stand apart on it: counted from CH₄ and H₂, it puts a C atom 0.48 eV higher, against at most 0.13 on the pure metals without spin.", "method": "Plane-wave PAW DFT in our DFT code. rev-vdW-DF2 made the structures and vibrations, from starts that learned potentials proposed, and r²SCAN+rVV10, optB88-vdW and RPBE are single points on those structures. optB88-vdW is close kin to rev-vdW-DF2, so their agreement shows little, and RPBE has no dispersion, so it binds large fragments too weakly. A star marks what is adsorbed. Each fragment is alone in its cell on a clean face, where a film that grows is crowded and rough. Energies are electronic, with no zero-point energy unless they say so. The slab is Ni64, with its lowest 32 atoms held, in a cell of 0.85 nm² by 22.5 Å, with a dipole correction. Its k-mesh is 2×2 shifted for structures and 3×3 shifted for energies, which are extrapolated from a Gaussian smearing of 0.2 eV. Each energy had a search for lower electronic states. rev-vdW-DF2's also tested for a magnet, and the other methods have spin only where it found one. Wavenumbers are with the slab held still, so by the reduced mass the stretch of a bond to one of its atoms is too low, by up to about half where that atom is much the lighter. Reactants and products are each at their lowest found, and apart, from runs that aren't among those timed here. Atoms count as bonded within 1.22 times the sum of their covalent radii plus 0.1 Å, and hollows of different stacking aren't told apart.", "search": "The learned potential PET-MAD began 18 scans and 40 guesses with the bonds half made, and refined the lowest, which it also tried at 24 other places. Another learned potential climbed from 32 copies of the lowest tops. DFT tried 2 of the lowest paths, and a lower one may exist. Moves between sites and conformers are taken to be faster than the step. One calculator jumped between all these structures, which is the likely cause of any warning on its trajectory's energy.", "known_errors": ["Against 15 barriers of small molecules on Ru, Rh, Ir and NiAl, derived from measurements (three are those of functionals that match molecular beams, one of them RPBE), the mean absolute error was 0.41 eV (46% of the mean size) in rev-vdW-DF2, 0.50 (55%) in r²SCAN+rVV10, 0.35 (39%) in optB88-vdW and 0.16 (18%) in RPBE. On average rev-vdW-DF2 put the 7 from the gas 0.56 eV (77%) too low, the 5 splittings on the surface 0.29 eV (31%) too low and the 3 recombinations 0.28 eV (22%) too high. In rev-vdW-DF2, 29 differences between them of over 0.2 eV (0.87 on average) were 58% off, and 86% had the right sign. So rev-vdW-DF2 missed our pass mark (0.2 eV and 25%, with differences under 50% off and 85% right in sign). RPBE met it. Trends between faces are barely tested. No measured case had a halogen, a precursor or a large ligand, or was on Mo or a silicide.", "A random 162 steps were searched again on PET-MAD alone, about three times as hard and from another seed. In rev-vdW-DF2 its top was over 0.1 eV lower (about 14% of a typical barrier) in 24, and that much higher in 11. Only 10 of the lower ones were converged saddles that lead to the products, and those were at most 0.5 eV lower.", "As a test of the program alone, VASP made r²SCAN+rVV10 single points on the same structures for 1099 steps of smaller fragments without spin. Its barriers differed from our DFT code's by a mean 0.004 eV (0.6% of their mean size), and by at most 0.03."], "outcome": "The top is a saddle that was converged on DFT's forces, with a negative curvature along its mode. DFT relaxations from its two sides gave the structures before and after it. Those could stop at 0.05 eV/Å, so either may be a shelf and no true minimum.", "top_above_the_reactants_eV": {"rev-vdW-DF2": 0.52, "r²SCAN+rVV10": 0.42, "optB88-vdW": 0.64, "RPBE": 0.69, "range": "0.27 eV, 48% of their mean size (0.22 eV without RPBE)"}, "reaction_energy_eV": {"rev-vdW-DF2": -0.06, "r²SCAN+rVV10": -0.13, "optB88-vdW": 0.04, "RPBE": 0.12, "range": "0.25 eV, of values near zero (0.17 eV without RPBE)", "signs": "differ"}, "rates": {"about": "By transition-state theory, at kT/h over the highest in free energy of the top and the two sides, with no tunnelling, diffusion or count of equivalent paths. Where two fragments meet, a constant is per site, and is to be multiplied by both coverages. The adsorbate's atoms vibrate harmonically on a rigid slab, with imaginary modes and those under 50 cm⁻¹ raised to that, which understates the entropy of what is loosely bound.", "°C": [200, 300, 400], "forward": {"rev-vdW-DF2_zero_point_change_to_the_top_eV": -0.15, "rev-vdW-DF2_prefactor_over_the_top_at_300_°C_per_s": "6.6e+12", "log10_rate_constant_per_s": {"rev-vdW-DF2": [8.8, 9.6, 10.1], "r²SCAN+rVV10": [9.9, 10.4, 10.8], "optB88-vdW": [7.5, 8.5, 9.2], "RPBE": [7.0, 8.1, 8.8], "range": [2.9, 2.3, 2.0], "range_without_RPBE": [2.4, 1.9, 1.6]}}, "backward": {"rev-vdW-DF2_zero_point_change_to_the_top_eV": -0.02, "rev-vdW-DF2_prefactor_over_the_top_at_300_°C_per_s": "1.4e+13", "log10_rate_constant_per_s": {"rev-vdW-DF2": [7.1, 8.2, 9.0], "r²SCAN+rVV10": [7.4, 8.5, 9.2], "optB88-vdW": [6.9, 8.1, 8.9], "RPBE": [7.2, 8.3, 9.1], "range": [0.5, 0.4, 0.3], "range_without_RPBE": [0.5, 0.4, 0.3]}}}, "in_rev-vdW-DF2": {"apart": {"CH2CHC*": "C to 3 Ni; C to 1 Ni (×2)", "CHCHC*": "C to 3 Ni (×2); C to 1 Ni", "H*": "H to 3 Ni"}, "along_the_path": {"before": {"eV_against_the_top_on_the_structures_mesh": -0.51, "parting_C4–H6_Å": 1.13, "bonded": "C to 3 Ni; C to 1 Ni; C to 2 Ni"}, "top": {"eV_against_the_top_on_the_structures_mesh": 0.0, "parting_C4–H6_Å": 1.71, "bonded": "C to 3 Ni (×2); C to 1 Ni; H to 1 Ni"}, "after": {"eV_against_the_top_on_the_structures_mesh": -0.56, "parting_C4–H6_Å": 2.85, "bonded": "C to 3 Ni (×2); C to 1 Ni; H to 3 Ni"}}, "at_the_top": {"bonds_to_the_slab_Å": {"C1–Ni(s)": [1.82, 1.82, 1.94], "C2–Ni(s)": [2.05], "C4–Ni(s)": [1.9, 2.14, 2.26], "H6–Ni(s)": [1.5]}, "own_bonds_Å": {"C1–C2": 1.42, "C2–H3": 1.1, "C2–C4": 1.44, "C4–H5": 1.1}, "bader_charge_e": -0.69, "bader_charges_e": {"C1": -0.43, "C2": -0.06, "H3": 0.07, "C4": -0.29, "H5": 0.06, "H6": -0.04}, "work_function_eV": {"clean": 5.33, "with_it": 4.78}, "d_band_centre_of_the_bonded_atoms_when_clean_eV": -1.46, "moment_of_the_cell_μB": {"clean": 41.45, "with_it": 39.23}, "largest_move_of_a_slab_atom_Å": 0.13, "wavenumbers_cm-1": "829i 189 243 281 426 435 480 494 621 760 862 1022 1123 1166 1306 1847 2944 3022", "structure_Å": "C1 0.00 0.00 1.19; C2 -0.83 0.80 2.02; H3 -1.37 0.40 2.88; C4 -1.05 2.15 1.57; H5 -1.66 2.78 2.24; H6 0.45 2.97 1.50; Ni(s) -0.06 -1.48 0.12; Ni(s) -1.42 0.69 0.06; Ni(s) 1.23 0.65 0.01; Ni(s) -2.57 2.85 0.05; Ni(s) -0.07 2.87 0.10"}}, "run_times": ["a search for a fragment's poses with the learned potential PET-MAD (70 atoms): 278 s on 16 vCPUs (AMD EPYC).", "a search for a step's saddles with the learned potential PET-MAD (70 atoms): 762 s on 16 vCPUs (AMD EPYC).", "rev-vdW-DF2 search for a saddle and its ends in our DFT code, with the learned potential PET-MAD choosing the steps (70 atoms): 1,204 s on 16 vCPUs (Intel Xeon).", "rev-vdW-DF2 relaxation of a slab in our DFT code (64 atoms): 78 s on 16 vCPUs (AMD EPYC).", "rev-vdW-DF2 single point on a slab in our DFT code, with a search for lower electronic states, 3 runs (64 to 70 atoms): 145 to 520 s each on 16 vCPUs (AMD EPYC, Intel Xeon).", "r²SCAN+rVV10 single point on a slab in our DFT code, with a search for lower electronic states, 2 runs (64 to 70 atoms): 426 to 550 s each on 16 vCPUs (AMD EPYC, Intel Xeon).", "optB88-vdW single point on a slab in our DFT code, with a search for lower electronic states, 2 runs (64 to 70 atoms): 153 to 158 s each on 16 vCPUs (AMD EPYC).", "RPBE single point on a slab in our DFT code, with a search for lower electronic states, 2 runs (64 to 70 atoms): 181 to 316 s each on 16 vCPUs (Intel Xeon).", "searches for saddles and their ends with a learned potential, and not DFT (70 atoms): 16 s on one shared H100.", "rev-vdW-DF2 force constants of an adsorbate by finite differences in our DFT code (70 atoms): 710 s on 16 vCPUs (AMD EPYC)."]}